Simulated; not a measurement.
{"formula": "Th2IrAs2", "space_group": "P6_3/mmc", "property": "electric field gradients and quadrupole couplings", "method": {"name": "r²SCAN", "program": "dft", "known_error": "These runs use's own PAW data, which differ from the ground state's."}, "notes": ["The gradients are for atoms at rest. Vzz is the tensor's principal value of largest size. A coupling is the size of eQVzz/h, for the isotope's tabulated quadrupole moment Q (Stone, IAEA, INDC(NDS)-0833, 2021). A site's number counts its element's sites in the structure's order.", "Spin–orbit coupling is left out, which can move the gradients at and beside Th and Ir. In our tests it moved some heavy elements' by next to nothing, and Bi's in Bi₂Se₃ by over half.", "We haven't compared a gradient at Th with measurement, so the known error doesn't cover it."], "caution": "Some of these results are doubtful; see the notes after them.", "values": {"sites": {"Th": {"Vzz_1e21_V_per_m2": -1.38, "asymmetry": 0.0, "isotope": "229Th", "quadrupole_coupling_size_MHz": 104, "highest_NQR_line_MHz": 31.1}, "Ir": {"Vzz_1e21_V_per_m2": 33.1, "asymmetry": 0.0, "Vzz_axis": "along c", "isotope": "191Ir", "quadrupole_coupling_size_MHz": 653, "highest_NQR_line_MHz": 326}, "As1": {"Vzz_1e21_V_per_m2": -0.44, "asymmetry": 0.0, "isotope": "75As", "quadrupole_coupling_size_MHz": 3.34, "highest_NQR_line_MHz": 1.67}, "As2": {"Vzz_1e21_V_per_m2": -8.17, "asymmetry": 0.0, "isotope": "75As", "quadrupole_coupling_size_MHz": 61.5, "highest_NQR_line_MHz": 30.7}}}, "structure": {"cell": {"a": 4.288, "c": 14.918}, "sites": [["Th", "4f", "1/3", "2/3", 0.6204], ["Ir", "2b", 0, 0, 0.25], ["As", "2a", 0, 0, 0], ["As", "2c", "1/3", "2/3", 0.25]], "relaxed_in": "r²SCAN", "starting_structure": "a calculated one from the Alexandria database"}, "ground_state": {"method": "r²SCAN", "program": "dft", "energy_above_hull_meV_per_atom": 0, "magnetic_order": "none"}, "notes_on_the_results": {"notes": ["By Löwdin's projections in the DFT code, Ir's d orbitals hold 8.09 electrons, and dxy + dx²−y² − (dxz + dyz)/2 − dz² is −0.14, with z along the axis of Vzz. These counts move charge from anions to cations, so they compare only between sites with like neighbours, and to about 0.03 electron. A positive imbalance makes Vzz more positive, but uneven p orbitals, which aren't counted, often outweigh it.", "The gradient at Ir is less sure than the known error says.", "At Th, As1 and As2, a coarser mesh of k-points may change the gradient by up to a quarter, or by 0.04 × 10²¹ V/m² where it is small."]}, "run_times": {"this_property": ["r²SCAN single point with electric field gradients (10 atoms, 2,166 k-points): 3.2 min on 4 vCPUs (Intel Xeon).", "r²SCAN single point with electric field gradients on a coarser k-mesh as a check (10 atoms, 1,125 k-points): 58 s on 4 vCPUs (Intel Xeon).", "r²SCAN single point (10 atoms, 576 k-points): 16 s on 4 vCPUs (AMD EPYC).", "Together these used 18 vCPU-minutes."]}}